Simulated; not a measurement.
{"formula": "Mo(PO4)2", "space_group": "P-3m1", "property": "refractive index and optical absorption", "method": {"name": "r²SCAN+rVV10 by independent particles, moved to HSE06's gap, without excitons, local fields, phonons or spin–orbit coupling", "program": "dft", "known_error": "In our tests on 54 crystals with direct gaps over 1.2 eV, it missed the refractive index measured below the gap by 3% on average, while Abbe numbers were about a quarter too high, and absorption near the edge was often only half the measured."}, "notes": ["Local fields would lower the index and the absorption most for light polarised perpendicular to its layers. In our tests on four layered semiconductors, that index less the one within the layers was 0.2 to 0.6 too high, so a large birefringence may be half the real one, and a small one many times too small or of the wrong sign.", "The onsets share the error of HSE06's gap. In our tests on 25 oxides of early transition metals to which it gave 2 to 4 eV, HSE06 missed the measured gap, mostly an edge of absorption, by 0.4 eV on average, and was usually too wide.", "The remaining notes are on the crystal's structure and ground state.", "The gap in r²SCAN+rVV10 is typically 20 to 30% too narrow, by our tests."], "structure": {"cell": {"a": 5.134, "c": 5.647}, "sites": [["Mo", "1a", 0, 0, 0], ["P", "2d", "1/3", "2/3", 0.3072], ["O", "2d", "1/3", "2/3", 0.566], ["O", "6i", 0.1736, 0.8264, 0.1912]], "relaxed_in": "r²SCAN+rVV10", "starting_structure": "a calculated one from the Alexandria database"}, "values": {"refractive_index_at_long_wavelengths": 2.32, "electronic_permittivity": 5.38, "refractive_index_at_589_nm": 2.68, "refractive_index_at_589_nm_by_polarisation": {"across c": 2.73, "along c": 2.58}, "birefringence_at_long_wavelengths": 0.052, "birefringence_at_589_nm": 0.151, "abbe_number": null, "onset_of_direct_absorption_at_1_per_μm_eV": 2.24, "onset_above_band_gap_eV": 0.01, "onset_of_direct_absorption_at_10_per_μm_eV": 2.55, "direct_absorption_at_589_nm_per_μm": 0, "efficiency_of_an_ideal_solar_cell_0.5_μm_thick_by_direct_absorption_percent": 17.2}, "ground_state": {"method": "r²SCAN+rVV10", "program": "dft", "energy_above_hull_meV_per_atom": 85, "magnetic_order": "none"}, "notes_on_the_results": {"notes": ["Every transition is moved up by 0.84 eV, which makes the least direct gap 2.24 eV, as in HSE06. That is also its band gap, to within 0.02 eV.", "The transition across r²SCAN+rVV10's least direct gap, at Γ, is weak: its Kane energy 2|p|²/m is 0.97 eV, as a mean over polarisations (1.5 across c and 0.00 along c). That is summed over the 2 transitions within about 0.03 eV of the lowest. The first transition at that point whose mean Kane energy is 1 eV or more lies 1.66 eV higher.", "Some polarisation reaches 1 per μm at 2.24 eV, and at 2.44 eV all of them do, a spread of 0.20 eV. By axis, it is first reached at 2.24 eV across c and 2.44 eV along c.", "Up to 9 eV, the mean ε₂, smoothed by 0.1 eV, has peaks of 9.3 at 4.0 eV, 1.8 at 6.5 eV, 1.3 at 7.4 eV and 1.7 at 8.5 eV.", "The mean index rises by 0.6893 from 656 to 486 nm, for an Abbe number of 2.4, which doesn't count, since the crystal absorbs at or near those wavelengths.", "Sunlight (AM1.5G) offers 10.1 mA/cm² above the band gap of 2.23 eV, of which a film 500 nm thick on a mirror, with no reflection at its front, absorbs 9.7. With only the radiative loss of a perfect absorber with that gap, a film's efficiency would be 17.2%.", "The remaining notes are on the crystal's structure and ground state.", "The crystal lies 85 meV per atom above another structure of this formula, one from the Materials Project in space group P2_12_12."]}, "run_times": {"this_property": ["HSE06 single point with band energies (11 atoms, 135 k-points, bands at 7 k-points): 62 s on 16 vCPUs (Intel Xeon).", "r²SCAN+rVV10 single point with independent-particle optics (11 atoms, 144 k-points, 72 bands, k·p interpolation between the k-points): 50 s on 4 vCPUs (Intel Xeon).", "r²SCAN+rVV10 single point with independent-particle optics (11 atoms, 144 k-points, 1 k-point for the optics, 20 empty bands): 24 s on 4 vCPUs (Intel Xeon).", "Together these used 21 vCPU-minutes."]}}